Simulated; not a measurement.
{"material": "amorphous Ga₀.₅Si₀.₅O₁.₅N₀.₁₇ on 4H-SiC", "family": "amorphous insulators on GaN and silicon carbide", "design": {"channel": "4H-SiC", "host": "Si", "guest": "Ga", "share": 0.5, "nitrogen": 0.1}, "what": "one periodic stack of amorphous Ga₀.₅Si₀.₅O₁.₅N₀.₁₇ and 4H-SiC(0001), with two interfaces", "formula": "Ga21C120H24N7O75Si141", "method": "Quenched from the melt with the learned potential PET-MAD, and partly relaxed in r²SCAN with the channel's inner planes held. The barriers use this stack's line-up, HSE06 edges for the channel, and dielectric-dependent PBE0 edges for the vibrating glass. The channel is two mirrored halves, whose backs are capped with hydrogen and face each other across a gap.", "check_against_measurements": {"summary": "Barriers for holes were compared with 18 photoemission values from three groups, mostly of simple oxides on GaN. A change of insulator within one group's values was 0.63 eV off, against 1.03 eV for predicting no change, but among the metal oxides alone it was hardly better than predicting no change. Barriers for electrons failed the same check (1.6 eV off, no better than no change), and oxynitrides, the interface's own dipole and the other properties are unchecked.", "properties": {"barrier for holes": {"bar": "missed, with an error in a change of 0.63 eV, where 0.5 was allowed and predicting no change gives 1.03", "least_change_taken_as_resolved": "0.65 eV"}}, "failed": {"barrier for electrons": "an error in a change of 1.63 eV, against a bar of 0.50 and 1.60 for predicting no change"}}, "known_limit": "Against 12 measured cases on GaN and SiC, ten of this method's conduction edges were within about 0.8 eV, as often high as low. MgO's was about 3 eV too low, and that of an oxide of Al and Ti 1.5 eV too high. So a change in the barrier for electrons between insulators was no better than predicting none.", "caveats": ["By our own rule, a cell is partly crystallised if its cations' strongest Bragg peak is over half a perfect crystal's. Glassy ones have 0.15 to 0.4 of it, and some lie between.", "The hybrid's gaps of these glasses can miss those of real films by about 2 eV either way. Silica's is 9.9 eV against a measured 8.9 (Afanas'ev and Stesmans, 2000), and MgO's barriers on GaN are 2.3 eV for holes and 0.1 for electrons, against a measured 1.2 and 2.8 (Supardan and colleagues, 2019)."], "against_photoemission": "This very pair wasn't compared. In the check's SiO₂ on 4H-SiC, the insulator's conduction edge over the channel's valence edge is 0.13 eV above one group's measured value, and the barrier for holes is 0.88 eV above one group's measured value. Nitrogen moves the valence edge, and this design may miss by another amount.", "quench_ps": 13.8, "partly_crystallised": false, "strongest_bragg_peak_of_the_cations": 0.281, "barriers_ev": {"electrons": 0.127, "holes": 3.089}, "r2scan_gap_at_one_k_point_ev": 0.921, "largest_force_left_ev_angstrom": 0.06, "structure_from_learned_potential": {"lattice_angstrom": [[9.228, 5.328, 0.0], [-9.228, 5.328, 0.0], [0.0, 0.0, 48.088]], "sites_fractional": [["Si", 0.0016, 0.5069, 0.5667], ["Si", 0.1642, 0.8382, 0.5706], ["Si", 0.9949, 0.0006, 0.5694], ["Si", 0.165, 0.3418, 0.5701], ["Si", 0.3354, 0.6715, 0.5683], ["Si", 0.3286, 0.1682, 0.5724], ["Si", 0.499, 0.4972, 0.5694], ["Si", 0.6606, 0.8317, 0.5701], ["Si", 0.495, 0.0032, 0.5693], ["Si", 0.6736, 0.3326, 0.5709], ["Si", 0.8339, 0.6704, 0.5706], ["Si", 0.8311, 0.1638, 0.5665], ["C", 0.1697, 0.6736, 0.5562], ["C", 0.3295, 0.0039, 0.5572], ["C", 0.1647, 0.1728, 0.5583], ["C", 0.3329, 0.5017, 0.5566], ["C", 0.4992, 0.8379, 0.5562], ["C", 0.5015, 0.3302, 0.5584], ["C", 0.6647, 0.6667, 0.5574], ["C", 0.8281, 0.9961, 0.5559], ["C", 0.6644, 0.166, 0.5559], ["C", 0.832, 0.5026, 0.5567], ["C", 0.9987, 0.8355, 0.5562], ["C", 0.9995, 0.3362, 0.556], ["Si", 0.1675, 0.6688, 0.5172], ["Si", 0.3323, 0.001, 0.5179], ["Si", 0.1668, 0.1681, 0.5181], ["Si", 0.3329, 0.4997, 0.5173], ["Si", 0.5001, 0.8344, 0.5172], ["Si", 0.5004, 0.332, 0.5183], ["Si", 0.6667, 0.6669, 0.5179], ["Si", 0.8319, 0.9982, 0.5171], ["Si", 0.6655, 0.1665, 0.5171], ["Si", 0.8323, 0.5005, 0.5175], ["Si", 0.9998, 0.8335, 0.5175], ["Si", 0.0007, 0.3337, 0.5169], ["C", 0.1667, 0.5, 0.5045], ["C", 0.3333, 0.8333, 0.5045], ["C", 0.1667, 1.0, 0.5045], ["C", 0.3333, 0.3333, 0.5045], ["C", 0.5, 0.6667, 0.5045], ["C", 0.5, 0.1667, 0.5045], ["C", 0.6667, 0.5, 0.5045], ["C", 0.8333, 0.8333, 0.5045], ["C", 0.6667, 1.0, 0.5045], ["C", 0.8333, 0.3333, 0.5045], ["C", 0.0, 0.6667, 0.5045], ["C", 0.0, 0.1667, 0.5045], ["Si", 0.1667, 0.5, 0.4652], ["Si", 0.3333, 0.8333, 0.4652], ["Si", 0.1667, 1.0, 0.4652], ["Si", 0.3333, 0.3333, 0.4652], ["Si", 0.5, 0.6667, 0.4652], ["Si", 0.5, 0.1667, 0.4652], ["Si", 0.6667, 0.5, 0.4652], ["Si", 0.8333, 0.8333, 0.4652], ["Si", 0.6667, 1.0, 0.4652], ["Si", 0.8333, 0.3333, 0.4652], ["Si", 0.0, 0.6667, 0.4652], ["Si", 0.0, 0.1667, 0.4652], ["C", 0.1667, 0.6667, 0.452], ["C", 0.3333, 0.0, 0.452], ["C", 0.1667, 0.1667, 0.452], ["C", 0.3333, 0.5, 0.452], ["C", 0.5, 0.8333, 0.452], ["C", 0.5, 0.3333, 0.452], ["C", 0.6667, 0.6667, 0.452], ["C", 0.8333, 0.0, 0.452], ["C", 0.6667, 0.1667, 0.452], ["C", 0.8333, 0.5, 0.452], ["C", 0.0, 0.8333, 0.452], ["C", 0.0, 0.3333, 0.452], ["Si", 0.1667, 0.6667, 0.4128], ["Si", 0.3333, 0.0, 0.4128], ["Si", 0.1667, 0.1667, 0.4128], ["Si", 0.3333, 0.5, 0.4128], ["Si", 0.5, 0.8333, 0.4128], ["Si", 0.5, 0.3333, 0.4128], ["Si", 0.6667, 0.6667, 0.4128], ["Si", 0.8333, 0.0, 0.4128], ["Si", 0.6667, 0.1667, 0.4128], ["Si", 0.8333, 0.5, 0.4128], ["Si", 0.0, 0.8333, 0.4128], ["Si", 0.0, 0.3333, 0.4128], ["C", 1.0, 0.5, 0.3998], ["C", 0.1667, 0.8333, 0.3998], ["C", 0.0, 0.0, 0.3998], ["C", 0.1667, 0.3333, 0.3998], ["C", 0.3333, 0.6667, 0.3998], ["C", 0.3333, 0.1667, 0.3998], ["C", 0.5, 0.5, 0.3998], ["C", 0.6667, 0.8333, 0.3998], ["C", 0.5, 1.0, 0.3998], ["C", 0.6667, 0.3333, 0.3998], ["C", 0.8333, 0.6667, 0.3998], ["C", 0.8333, 0.1667, 0.3998], ["Si", 1.0, 0.5, 0.3604], ["Si", 0.1667, 0.8333, 0.3604], ["Si", 0.0, 0.0, 0.3604], ["Si", 0.1667, 0.3333, 0.3604], ["Si", 0.3333, 0.6667, 0.3604], ["Si", 0.3333, 0.1667, 0.3604], ["Si", 0.5, 0.5, 0.3604], ["Si", 0.6667, 0.8333, 0.3604], ["Si", 0.5, 1.0, 0.3604], ["Si", 0.6667, 0.3333, 0.3604], ["Si", 0.8333, 0.6667, 0.3604], ["Si", 0.8333, 0.1667, 0.3604], ["C", 0.1667, 0.6667, 0.3473], ["C", 0.3333, 0.0, 0.3473], ["C", 0.1667, 0.1667, 0.3473], ["C", 0.3333, 0.5, 0.3473], ["C", 0.5, 0.8333, 0.3473], ["C", 0.5, 0.3333, 0.3473], ["C", 0.6667, 0.6667, 0.3473], ["C", 0.8333, 0.0, 0.3473], ["C", 0.6667, 0.1667, 0.3473], ["C", 0.8333, 0.5, 0.3473], ["C", 0.0, 0.8333, 0.3473], ["C", 0.0, 0.3333, 0.3473], ["H", 0.1667, 0.6667, 0.3251], ["H", 0.3333, 0.0, 0.3251], ["H", 0.1667, 0.1667, 0.3251], ["H", 0.3333, 0.5, 0.3251], ["H", 0.5, 0.8333, 0.3251], ["H", 0.5, 0.3333, 0.3251], ["H", 0.6667, 0.6667, 0.3251], ["H", 0.8333, 0.0, 0.3251], ["H", 0.6667, 0.1667, 0.3251], ["H", 0.8333, 0.5, 0.3251], ["H", 0.0, 0.8333, 0.3251], ["H", 0.0, 0.3333, 0.3251], ["Si", 0.003, 0.4996, 0.0001], ["Si", 0.1632, 0.8308, 0.999], ["Si", 0.0025, 0.0022, 0.0006], ["Si", 0.1696, 0.3365, 0.999], ["Si", 0.3342, 0.6716, 0.9972], ["Si", 0.3329, 0.1728, 0.9976], ["Si", 0.5116, 0.5074, 0.999], ["Si", 0.668, 0.834, 0.9985], ["Si", 0.506, 0.0127, 0.9987], ["Si", 0.6736, 0.3411, 0.0021], ["Si", 0.8384, 0.6747, 0.0023], ["Si", 0.8329, 0.1658, 0.0005], ["C", 0.1686, 0.6677, 0.0127], ["C", 0.3332, 0.0033, 0.0105], ["C", 0.1691, 0.1705, 0.0128], ["C", 0.3391, 0.505, 0.0109], ["C", 0.5022, 0.8397, 0.0109], ["C", 0.502, 0.3358, 0.0126], ["C", 0.6691, 0.6715, 0.0138], ["C", 0.8336, 0.9996, 0.0128], ["C", 0.6706, 0.1723, 0.0141], ["C", 0.8392, 0.5058, 0.014], ["C", 0.0049, 0.8387, 0.0143], ["C", 0.002, 0.3323, 0.0129], ["Si", 0.1673, 0.667, 0.0519], ["Si", 0.3331, 0.0007, 0.0512], ["Si", 0.1675, 0.1675, 0.052], ["Si", 0.3345, 0.5011, 0.0513], ["Si", 0.5002, 0.8344, 0.0512], ["Si", 0.4996, 0.3335, 0.0521], ["Si", 0.6664, 0.6675, 0.0526], ["Si", 0.833, 0.9994, 0.0522], ["Si", 0.6671, 0.1673, 0.0528], ["Si", 0.8346, 0.5009, 0.0528], ["Si", 0.0014, 0.8345, 0.0528], ["Si", 0.0005, 0.3329, 0.0522], ["C", 0.1667, 0.5, 0.0653], ["C", 0.3333, 0.8333, 0.0653], ["C", 0.1667, 1.0, 0.0653], ["C", 0.3333, 0.3333, 0.0653], ["C", 0.5, 0.6667, 0.0653], ["C", 0.5, 0.1667, 0.0653], ["C", 0.6667, 0.5, 0.0653], ["C", 0.8333, 0.8333, 0.0653], ["C", 0.6667, 1.0, 0.0653], ["C", 0.8333, 0.3333, 0.0653], ["C", 0.0, 0.6667, 0.0653], ["C", 0.0, 0.1667, 0.0653], ["Si", 0.1667, 0.5, 0.1047], ["Si", 0.3333, 0.8333, 0.1047], ["Si", 0.1667, 1.0, 0.1047], ["Si", 0.3333, 0.3333, 0.1047], ["Si", 0.5, 0.6667, 0.1047], ["Si", 0.5, 0.1667, 0.1047], ["Si", 0.6667, 0.5, 0.1047], ["Si", 0.8333, 0.8333, 0.1047], ["Si", 0.6667, 1.0, 0.1047], ["Si", 0.8333, 0.3333, 0.1047], ["Si", 0.0, 0.6667, 0.1047], ["Si", 0.0, 0.1667, 0.1047], ["C", 0.1667, 0.6667, 0.1178], ["C", 0.3333, 0.0, 0.1178], ["C", 0.1667, 0.1667, 0.1178], ["C", 0.3333, 0.5, 0.1178], ["C", 0.5, 0.8333, 0.1178], ["C", 0.5, 0.3333, 0.1178], ["C", 0.6667, 0.6667, 0.1178], ["C", 0.8333, 0.0, 0.1178], ["C", 0.6667, 0.1667, 0.1178], ["C", 0.8333, 0.5, 0.1178], ["C", 0.0, 0.8333, 0.1178], ["C", 0.0, 0.3333, 0.1178], ["Si", 0.1667, 0.6667, 0.1571], ["Si", 0.3333, 0.0, 0.1571], ["Si", 0.1667, 0.1667, 0.1571], ["Si", 0.3333, 0.5, 0.1571], ["Si", 0.5, 0.8333, 0.1571], ["Si", 0.5, 0.3333, 0.1571], ["Si", 0.6667, 0.6667, 0.1571], ["Si", 0.8333, 0.0, 0.1571], ["Si", 0.6667, 0.1667, 0.1571], ["Si", 0.8333, 0.5, 0.1571], ["Si", 0.0, 0.8333, 0.1571], ["Si", 0.0, 0.3333, 0.1571], ["C", 1.0, 0.5, 0.1701], ["C", 0.1667, 0.8333, 0.1701], ["C", 0.0, 0.0, 0.1701], ["C", 0.1667, 0.3333, 0.1701], ["C", 0.3333, 0.6667, 0.1701], ["C", 0.3333, 0.1667, 0.1701], ["C", 0.5, 0.5, 0.1701], ["C", 0.6667, 0.8333, 0.1701], ["C", 0.5, 1.0, 0.1701], ["C", 0.6667, 0.3333, 0.1701], ["C", 0.8333, 0.6667, 0.1701], ["C", 0.8333, 0.1667, 0.1701], ["Si", 1.0, 0.5, 0.2094], ["Si", 0.1667, 0.8333, 0.2094], ["Si", 0.0, 0.0, 0.2094], ["Si", 0.1667, 0.3333, 0.2094], ["Si", 0.3333, 0.6667, 0.2094], ["Si", 0.3333, 0.1667, 0.2094], ["Si", 0.5, 0.5, 0.2094], ["Si", 0.6667, 0.8333, 0.2094], ["Si", 0.5, 1.0, 0.2094], ["Si", 0.6667, 0.3333, 0.2094], ["Si", 0.8333, 0.6667, 0.2094], ["Si", 0.8333, 0.1667, 0.2094], ["C", 0.1667, 0.6667, 0.2226], ["C", 0.3333, 0.0, 0.2226], ["C", 0.1667, 0.1667, 0.2226], ["C", 0.3333, 0.5, 0.2226], ["C", 0.5, 0.8333, 0.2226], ["C", 0.5, 0.3333, 0.2226], ["C", 0.6667, 0.6667, 0.2226], ["C", 0.8333, 0.0, 0.2226], ["C", 0.6667, 0.1667, 0.2226], ["C", 0.8333, 0.5, 0.2226], ["C", 0.0, 0.8333, 0.2226], ["C", 0.0, 0.3333, 0.2226], ["H", 0.1667, 0.6667, 0.2448], ["H", 0.3333, 0.0, 0.2448], ["H", 0.1667, 0.1667, 0.2448], ["H", 0.3333, 0.5, 0.2448], ["H", 0.5, 0.8333, 0.2448], ["H", 0.5, 0.3333, 0.2448], ["H", 0.6667, 0.6667, 0.2448], ["H", 0.8333, 0.0, 0.2448], ["H", 0.6667, 0.1667, 0.2448], ["H", 0.8333, 0.5, 0.2448], ["H", 0.0, 0.8333, 0.2448], ["H", 0.0, 0.3333, 0.2448], ["O", 0.8342, 0.5025, 0.8225], ["Si", 0.2309, 0.6026, 0.8594], ["O", 0.9297, 0.3371, 0.6396], ["O", 0.9779, 0.5406, 0.7643], ["Ga", 0.7411, 0.6084, 0.9405], ["Si", 0.9474, 0.6072, 0.8471], ["O", 0.1602, 0.465, 0.6925], ["N", 0.6847, 0.2212, 0.6942], ["O", 0.7492, 0.4839, 0.7169], ["O", 0.2389, 0.7409, 0.6895], ["O", 0.1178, 0.0815, 0.8215], ["Ga", 0.6447, 0.4327, 0.8813], ["O", 0.4765, 0.8532, 0.645], ["Ga", 0.4752, 0.3905, 0.7808], ["Ga", 0.4258, 0.5425, 0.8996], ["O", 0.635, 0.3611, 0.7876], ["O", 0.0161, 0.5156, 0.6001], ["O", 0.6118, 0.9652, 0.9259], ["O", 0.7138, 0.7209, 0.9156], ["N", 0.3332, 0.199, 0.9616], ["Si", 0.281, 0.146, 0.8109], ["O", 0.3323, 0.0264, 0.8142], ["O", 0.4959, 0.7165, 0.9187], ["O", 0.3257, 0.6723, 0.9639], ["O", 0.4366, 0.5233, 0.6976], ["Ga", 0.9022, 0.9592, 0.6681], ["O", 0.1998, 0.765, 0.9157], ["Si", 0.9924, 0.9957, 0.9335], ["Ga", 0.5875, 0.6693, 0.6785], ["Ga", 0.8345, 0.5373, 0.7845], ["Ga", 0.3771, 0.5522, 0.7346], ["O", 0.9823, 0.9932, 0.6026], ["O", 0.1725, 0.2767, 0.7194], ["O", 0.8517, 0.6993, 0.9694], ["O", 0.6317, 0.8182, 0.6041], ["O", 0.8116, 0.1502, 0.9667], ["O", 0.3082, 0.2191, 0.7799], ["Ga", 0.2444, 0.832, 0.8217], ["Si", 0.1238, 0.5794, 0.6787], ["Ga", 0.3264, 0.7148, 0.9274], ["N", 0.196, 0.5096, 0.7476], ["O", 0.0087, 0.0061, 0.9671], ["O", 0.8354, 0.1623, 0.5999], ["Si", 0.6299, 0.8443, 0.7354], ["Si", 0.238, 0.2659, 0.943], ["Ga", 0.6211, 0.331, 0.8253], ["N", 0.9143, 0.31, 0.7204], ["O", 0.5436, 0.5747, 0.8027], ["O", 0.277, 0.5056, 0.8401], ["O", 0.0253, 0.8719, 0.9223], ["O", 0.6734, 0.1188, 0.6422], ["N", 0.7871, 0.6686, 0.7695], ["O", 0.17, 0.3814, 0.6077], ["O", 0.9525, 0.5226, 0.6841], ["Si", 0.6938, 0.7251, 0.7896], ["Si", 0.5026, 0.0129, 0.6368], ["O", 0.3131, 0.7706, 0.8499], ["O", 0.3486, 0.6739, 0.6024], ["Si", 0.0719, 0.7595, 0.9346], ["O", 0.2836, 0.2812, 0.6562], ["O", 0.1431, 0.812, 0.9654], ["O", 0.4631, 0.6104, 0.6453], ["O", 0.1167, 0.1515, 0.9221], ["Si", 0.0987, 0.3796, 0.7225], ["Si", 0.6682, 0.8466, 0.9307], ["O", 0.531, 0.056, 0.9652], ["Ga", 0.5128, 0.3365, 0.9484], ["Si", 0.4865, 0.7413, 0.6237], ["Si", 0.8246, 0.3972, 0.7049], ["Ga", 0.6968, 0.5939, 0.7362], ["O", 0.0401, 0.7721, 0.8332], ["O", 0.7073, 0.3205, 0.6045], ["O", 0.8349, 0.6, 0.8714], ["O", 0.6273, 0.2866, 0.8602], ["O", 0.9191, 0.6002, 0.9279], ["O", 0.3617, 0.3835, 0.922], ["Si", 0.4938, 0.1384, 0.691], ["Si", 0.3303, 0.8233, 0.7173], ["O", 0.7929, 0.833, 0.8129], ["Si", 0.0753, 0.4543, 0.6238], ["O", 0.166, 0.5782, 0.646], ["O", 0.6834, 0.3584, 0.9676], ["O", 0.7531, 0.7831, 0.6603], ["O", 0.6301, 0.8032, 0.7675], ["Ga", 0.7537, 0.7283, 0.8775], ["O", 0.3151, 0.1758, 0.6063], ["O", 0.0021, 0.4838, 0.9667], ["O", 0.2697, 0.5744, 0.8915], ["O", 0.6823, 0.7485, 0.7162], ["O", 0.886, 0.9005, 0.8664], ["O", 0.6391, 0.4316, 0.9193], ["O", 0.549, 0.515, 0.965], ["O", 0.4907, 0.4871, 0.6028], ["Ga", 0.3217, 0.3194, 0.6952], ["O", 0.8447, 0.679, 0.6043], ["O", 0.8397, 0.9738, 0.9242], ["O", 0.2197, 0.7744, 0.7427], ["O", 0.7423, 0.2465, 0.9246], ["O", 0.417, 0.3082, 0.8266], ["O", 0.2202, 0.7032, 0.7937], ["Ga", 0.9944, 0.844, 0.6192], ["O", 0.1699, 0.3327, 0.9648], ["Si", 0.7826, 0.2414, 0.6218], ["Ga", 0.853, 0.4143, 0.9429], ["Ga", 0.9643, 0.9134, 0.833], ["O", 0.7096, 0.011, 0.7271], ["O", 0.0555, 0.5496, 0.8562], ["Ga", 0.3528, 0.4186, 0.6288], ["Si", 0.7921, 0.1469, 0.7053], ["O", 0.4552, 0.7686, 0.7251], ["O", 0.4292, 0.9921, 0.7107], ["O", 0.6647, 0.8209, 0.9646], ["O", 0.4824, 0.0075, 0.6031], ["O", 0.4339, 0.241, 0.7014], ["O", 0.8713, 0.094, 0.6827], ["Ga", 0.2698, 0.1044, 0.6426], ["Ga", 0.4412, 0.4987, 0.8372], ["N", 0.4181, 0.0769, 0.6573], ["Si", 0.6762, 0.1073, 0.9451], ["Si", 0.1526, 0.6319, 0.7644], ["O", 0.4971, 0.4875, 0.7475], ["N", 0.5569, 0.5532, 0.8703], ["O", 0.1574, 0.8479, 0.6045], ["O", 0.0643, 0.9614, 0.6525]]}, "structure_after_r2scan": {"lattice_angstrom": [[9.228, 5.328, 0.0], [-9.228, 5.328, 0.0], [0.0, 0.0, 48.088]], "sites_fractional": [["Si", 0.0015, 0.5039, 0.5673], ["Si", 0.1651, 0.8366, 0.5708], ["Si", 0.9944, 0.9982, 0.5698], ["Si", 0.1637, 0.3379, 0.5698], ["Si", 0.3348, 0.668, 0.5688], ["Si", 0.3295, 0.1674, 0.5723], ["Si", 0.4994, 0.496, 0.5693], ["Si", 0.66, 0.8279, 0.5704], ["Si", 0.4951, 0.9994, 0.5695], ["Si", 0.6732, 0.3298, 0.571], ["Si", 0.833, 0.6666, 0.5706], ["Si", 0.8298, 0.1606, 0.5668], ["C", 0.1693, 0.6711, 0.5567], ["C", 0.3304, 0.0026, 0.5576], ["C", 0.1643, 0.1696, 0.5585], ["C", 0.3321, 0.499, 0.5567], ["C", 0.4987, 0.8348, 0.5565], ["C", 0.5017, 0.329, 0.5585], ["C", 0.6649, 0.6645, 0.5573], ["C", 0.828, 0.9937, 0.5563], ["C", 0.6636, 0.1632, 0.5561], ["C", 0.8321, 0.4998, 0.557], ["C", 0.9987, 0.8333, 0.5565], ["C", 0.9983, 0.3332, 0.5562], ["Si", 0.1676, 0.6685, 0.5174], ["Si", 0.3325, 0.0008, 0.5179], ["Si", 0.1666, 0.1675, 0.5181], ["Si", 0.3328, 0.4994, 0.5174], ["Si", 0.5001, 0.8339, 0.5174], ["Si", 0.5006, 0.3317, 0.5182], ["Si", 0.6668, 0.6666, 0.5178], ["Si", 0.8317, 0.9976, 0.5172], ["Si", 0.6653, 0.1659, 0.5172], ["Si", 0.8324, 0.5, 0.5176], ["Si", 0.9997, 0.8331, 0.5177], ["Si", 0.0004, 0.3333, 0.5169], ["C", 0.1667, 0.5, 0.5045], ["C", 0.3333, 0.8333, 0.5045], ["C", 0.1667, 1.0, 0.5045], ["C", 0.3333, 0.3333, 0.5045], ["C", 0.5, 0.6667, 0.5045], ["C", 0.5, 0.1667, 0.5045], ["C", 0.6667, 0.5, 0.5045], ["C", 0.8333, 0.8333, 0.5045], ["C", 0.6667, 1.0, 0.5045], ["C", 0.8333, 0.3333, 0.5045], ["C", 0.0, 0.6667, 0.5045], ["C", 0.0, 0.1667, 0.5045], ["Si", 0.1667, 0.5, 0.4652], ["Si", 0.3333, 0.8333, 0.4652], ["Si", 0.1667, 1.0, 0.4652], ["Si", 0.3333, 0.3333, 0.4652], ["Si", 0.5, 0.6667, 0.4652], ["Si", 0.5, 0.1667, 0.4652], ["Si", 0.6667, 0.5, 0.4652], ["Si", 0.8333, 0.8333, 0.4652], ["Si", 0.6667, 1.0, 0.4652], ["Si", 0.8333, 0.3333, 0.4652], ["Si", 0.0, 0.6667, 0.4652], ["Si", 0.0, 0.1667, 0.4652], ["C", 0.1667, 0.6667, 0.452], ["C", 0.3333, 0.0, 0.452], ["C", 0.1667, 0.1667, 0.452], ["C", 0.3333, 0.5, 0.452], ["C", 0.5, 0.8333, 0.452], ["C", 0.5, 0.3333, 0.452], ["C", 0.6667, 0.6667, 0.452], ["C", 0.8333, 0.0, 0.452], ["C", 0.6667, 0.1667, 0.452], ["C", 0.8333, 0.5, 0.452], ["C", 0.0, 0.8333, 0.452], ["C", 0.0, 0.3333, 0.452], ["Si", 0.1667, 0.6667, 0.4128], ["Si", 0.3333, 0.0, 0.4128], ["Si", 0.1667, 0.1667, 0.4128], ["Si", 0.3333, 0.5, 0.4128], ["Si", 0.5, 0.8333, 0.4128], ["Si", 0.5, 0.3333, 0.4128], ["Si", 0.6667, 0.6667, 0.4128], ["Si", 0.8333, 0.0, 0.4128], ["Si", 0.6667, 0.1667, 0.4128], ["Si", 0.8333, 0.5, 0.4128], ["Si", 0.0, 0.8333, 0.4128], ["Si", 0.0, 0.3333, 0.4128], ["C", 1.0, 0.5, 0.3998], ["C", 0.1667, 0.8333, 0.3998], ["C", 0.0, 0.0, 0.3998], ["C", 0.1667, 0.3333, 0.3998], ["C", 0.3333, 0.6667, 0.3998], ["C", 0.3333, 0.1667, 0.3998], ["C", 0.5, 0.5, 0.3998], ["C", 0.6667, 0.8333, 0.3998], ["C", 0.5, 1.0, 0.3998], ["C", 0.6667, 0.3333, 0.3998], ["C", 0.8333, 0.6667, 0.3998], ["C", 0.8333, 0.1667, 0.3998], ["Si", 1.0, 0.5, 0.3604], ["Si", 0.1667, 0.8333, 0.3604], ["Si", 0.0, 0.0, 0.3604], ["Si", 0.1667, 0.3333, 0.3604], ["Si", 0.3333, 0.6667, 0.3604], ["Si", 0.3333, 0.1667, 0.3604], ["Si", 0.5, 0.5, 0.3604], ["Si", 0.6667, 0.8333, 0.3604], ["Si", 0.5, 1.0, 0.3604], ["Si", 0.6667, 0.3333, 0.3604], ["Si", 0.8333, 0.6667, 0.3604], ["Si", 0.8333, 0.1667, 0.3604], ["C", 0.1667, 0.6667, 0.3473], ["C", 0.3333, 0.0, 0.3473], ["C", 0.1667, 0.1667, 0.3473], ["C", 0.3333, 0.5, 0.3473], ["C", 0.5, 0.8333, 0.3473], ["C", 0.5, 0.3333, 0.3473], ["C", 0.6667, 0.6667, 0.3473], ["C", 0.8333, 0.0, 0.3473], ["C", 0.6667, 0.1667, 0.3473], ["C", 0.8333, 0.5, 0.3473], ["C", 0.0, 0.8333, 0.3473], ["C", 0.0, 0.3333, 0.3473], ["H", 0.1667, 0.6667, 0.3251], ["H", 0.3333, 0.0, 0.3251], ["H", 0.1667, 0.1667, 0.3251], ["H", 0.3333, 0.5, 0.3251], ["H", 0.5, 0.8333, 0.3251], ["H", 0.5, 0.3333, 0.3251], ["H", 0.6667, 0.6667, 0.3251], ["H", 0.8333, 0.0, 0.3251], ["H", 0.6667, 0.1667, 0.3251], ["H", 0.8333, 0.5, 0.3251], ["H", 0.0, 0.8333, 0.3251], ["H", 0.0, 0.3333, 0.3251], ["Si", 0.0013, 0.497, 0.0005], ["Si", 0.1617, 0.8278, 0.9994], ["Si", 0.0005, 0.9993, 0.0009], ["Si", 0.1675, 0.3333, 0.9995], ["Si", 0.3328, 0.6685, 0.9979], ["Si", 0.3304, 0.1689, 0.9985], ["Si", 0.5097, 0.5038, 0.9995], ["Si", 0.666, 0.8308, 0.9989], ["Si", 0.5044, 0.0091, 0.9991], ["Si", 0.6721, 0.338, 0.0026], ["Si", 0.8369, 0.6724, 0.0025], ["Si", 0.8312, 0.1628, 0.0009], ["C", 0.1673, 0.6653, 0.0129], ["C", 0.3318, 0.0, 0.0108], ["C", 0.1666, 0.1676, 0.0131], ["C", 0.3375, 0.5021, 0.0111], ["C", 0.5009, 0.8371, 0.0112], ["C", 0.5006, 0.3328, 0.013], ["C", 0.6676, 0.6689, 0.014], ["C", 0.8321, 0.997, 0.0129], ["C", 0.6692, 0.1696, 0.0142], ["C", 0.8377, 0.5037, 0.014], ["C", 0.0037, 0.8364, 0.0144], ["C", 0.0003, 0.33, 0.013], ["Si", 0.1668, 0.6664, 0.052], ["Si", 0.3328, 0.9998, 0.0513], ["Si", 0.1669, 0.1668, 0.0522], ["Si", 0.3343, 0.5006, 0.0514], ["Si", 0.5, 0.834, 0.0513], ["Si", 0.4994, 0.3329, 0.0522], ["Si", 0.6662, 0.6671, 0.0526], ["Si", 0.8327, 0.9989, 0.0522], ["Si", 0.667, 0.1669, 0.0528], ["Si", 0.8345, 0.5007, 0.0528], ["Si", 0.0011, 0.8341, 0.0528], ["Si", 0.0001, 0.3323, 0.0522], ["C", 0.1667, 0.5, 0.0653], ["C", 0.3333, 0.8333, 0.0653], ["C", 0.1667, 1.0, 0.0653], ["C", 0.3333, 0.3333, 0.0653], ["C", 0.5, 0.6667, 0.0653], ["C", 0.5, 0.1667, 0.0653], ["C", 0.6667, 0.5, 0.0653], ["C", 0.8333, 0.8333, 0.0653], ["C", 0.6667, 1.0, 0.0653], ["C", 0.8333, 0.3333, 0.0653], ["C", 0.0, 0.6667, 0.0653], ["C", 0.0, 0.1667, 0.0653], ["Si", 0.1667, 0.5, 0.1047], ["Si", 0.3333, 0.8333, 0.1047], ["Si", 0.1667, 1.0, 0.1047], ["Si", 0.3333, 0.3333, 0.1047], ["Si", 0.5, 0.6667, 0.1047], ["Si", 0.5, 0.1667, 0.1047], ["Si", 0.6667, 0.5, 0.1047], ["Si", 0.8333, 0.8333, 0.1047], ["Si", 0.6667, 1.0, 0.1047], ["Si", 0.8333, 0.3333, 0.1047], ["Si", 0.0, 0.6667, 0.1047], ["Si", 0.0, 0.1667, 0.1047], ["C", 0.1667, 0.6667, 0.1178], ["C", 0.3333, 0.0, 0.1178], ["C", 0.1667, 0.1667, 0.1178], ["C", 0.3333, 0.5, 0.1178], ["C", 0.5, 0.8333, 0.1178], ["C", 0.5, 0.3333, 0.1178], ["C", 0.6667, 0.6667, 0.1178], ["C", 0.8333, 0.0, 0.1178], ["C", 0.6667, 0.1667, 0.1178], ["C", 0.8333, 0.5, 0.1178], ["C", 0.0, 0.8333, 0.1178], ["C", 0.0, 0.3333, 0.1178], ["Si", 0.1667, 0.6667, 0.1571], ["Si", 0.3333, 0.0, 0.1571], ["Si", 0.1667, 0.1667, 0.1571], ["Si", 0.3333, 0.5, 0.1571], ["Si", 0.5, 0.8333, 0.1571], ["Si", 0.5, 0.3333, 0.1571], ["Si", 0.6667, 0.6667, 0.1571], ["Si", 0.8333, 0.0, 0.1571], ["Si", 0.6667, 0.1667, 0.1571], ["Si", 0.8333, 0.5, 0.1571], ["Si", 0.0, 0.8333, 0.1571], ["Si", 0.0, 0.3333, 0.1571], ["C", 1.0, 0.5, 0.1701], ["C", 0.1667, 0.8333, 0.1701], ["C", 0.0, 0.0, 0.1701], ["C", 0.1667, 0.3333, 0.1701], ["C", 0.3333, 0.6667, 0.1701], ["C", 0.3333, 0.1667, 0.1701], ["C", 0.5, 0.5, 0.1701], ["C", 0.6667, 0.8333, 0.1701], ["C", 0.5, 1.0, 0.1701], ["C", 0.6667, 0.3333, 0.1701], ["C", 0.8333, 0.6667, 0.1701], ["C", 0.8333, 0.1667, 0.1701], ["Si", 1.0, 0.5, 0.2094], ["Si", 0.1667, 0.8333, 0.2094], ["Si", 0.0, 0.0, 0.2094], ["Si", 0.1667, 0.3333, 0.2094], ["Si", 0.3333, 0.6667, 0.2094], ["Si", 0.3333, 0.1667, 0.2094], ["Si", 0.5, 0.5, 0.2094], ["Si", 0.6667, 0.8333, 0.2094], ["Si", 0.5, 1.0, 0.2094], ["Si", 0.6667, 0.3333, 0.2094], ["Si", 0.8333, 0.6667, 0.2094], ["Si", 0.8333, 0.1667, 0.2094], ["C", 0.1667, 0.6667, 0.2226], ["C", 0.3333, 0.0, 0.2226], ["C", 0.1667, 0.1667, 0.2226], ["C", 0.3333, 0.5, 0.2226], ["C", 0.5, 0.8333, 0.2226], ["C", 0.5, 0.3333, 0.2226], ["C", 0.6667, 0.6667, 0.2226], ["C", 0.8333, 0.0, 0.2226], ["C", 0.6667, 0.1667, 0.2226], ["C", 0.8333, 0.5, 0.2226], ["C", 0.0, 0.8333, 0.2226], ["C", 0.0, 0.3333, 0.2226], ["H", 0.1667, 0.6667, 0.2448], ["H", 0.3333, 0.0, 0.2448], ["H", 0.1667, 0.1667, 0.2448], ["H", 0.3333, 0.5, 0.2448], ["H", 0.5, 0.8333, 0.2448], ["H", 0.5, 0.3333, 0.2448], ["H", 0.6667, 0.6667, 0.2448], ["H", 0.8333, 0.0, 0.2448], ["H", 0.6667, 0.1667, 0.2448], ["H", 0.8333, 0.5, 0.2448], ["H", 0.0, 0.8333, 0.2448], ["H", 0.0, 0.3333, 0.2448], ["O", 0.8268, 0.4783, 0.8234], ["Si", 0.2241, 0.581, 0.8601], ["O", 0.9261, 0.3269, 0.6396], ["O", 0.9699, 0.5126, 0.7648], ["Ga", 0.7326, 0.5983, 0.9417], ["Si", 0.9405, 0.5844, 0.8479], ["O", 0.1485, 0.4344, 0.6927], ["N", 0.6733, 0.1917, 0.6961], ["O", 0.7372, 0.4499, 0.7189], ["O", 0.2284, 0.7107, 0.6915], ["O", 0.1119, 0.0586, 0.8229], ["Ga", 0.6385, 0.4139, 0.8826], ["O", 0.4835, 0.8417, 0.6454], ["Ga", 0.4705, 0.3658, 0.7813], ["Ga", 0.4236, 0.5328, 0.9005], ["O", 0.6263, 0.3322, 0.789], ["O", 0.0178, 0.5106, 0.6009], ["O", 0.6104, 0.9592, 0.926], ["O", 0.707, 0.7093, 0.9162], ["N", 0.3289, 0.1939, 0.9626], ["Si", 0.275, 0.123, 0.8122], ["O", 0.325, 0.0021, 0.815], ["O", 0.4911, 0.7093, 0.9187], ["O", 0.3255, 0.6686, 0.9645], ["O", 0.4302, 0.4959, 0.6981], ["Ga", 0.8935, 0.9363, 0.6677], ["O", 0.1917, 0.7497, 0.9164], ["Si", 0.9898, 0.9887, 0.9339], ["Ga", 0.5757, 0.6437, 0.6782], ["Ga", 0.8253, 0.5057, 0.785], ["Ga", 0.3677, 0.5226, 0.7345], ["O", 0.9833, 0.9894, 0.6033], ["O", 0.1677, 0.252, 0.7202], ["O", 0.8489, 0.6962, 0.9695], ["O", 0.6313, 0.8073, 0.6046], ["O", 0.8084, 0.1453, 0.967], ["O", 0.3019, 0.1976, 0.7815], ["Ga", 0.2367, 0.8074, 0.8221], ["Si", 0.1141, 0.5518, 0.6796], ["Ga", 0.3198, 0.7025, 0.9281], ["N", 0.1876, 0.4824, 0.7479], ["O", 0.0059, 0.0014, 0.9674], ["O", 0.8285, 0.153, 0.6002], ["Si", 0.6217, 0.8156, 0.7363], ["Si", 0.2339, 0.2587, 0.9437], ["Ga", 0.6134, 0.3068, 0.8268], ["N", 0.9047, 0.2805, 0.7214], ["O", 0.5377, 0.5471, 0.8038], ["O", 0.2714, 0.4843, 0.8409], ["O", 0.0253, 0.8665, 0.9228], ["O", 0.669, 0.114, 0.6428], ["N", 0.776, 0.6358, 0.7702], ["O", 0.1661, 0.369, 0.6075], ["O", 0.9439, 0.4967, 0.686], ["Si", 0.6868, 0.6963, 0.7903], ["Si", 0.5009, 0.9979, 0.6369], ["O", 0.3063, 0.7492, 0.8505], ["O", 0.3468, 0.6666, 0.603], ["Si", 0.0665, 0.7506, 0.9353], ["O", 0.2803, 0.2605, 0.6562], ["O", 0.1405, 0.8066, 0.9658], ["O", 0.4562, 0.5916, 0.6456], ["O", 0.113, 0.1454, 0.9226], ["Si", 0.0893, 0.3512, 0.723], ["Si", 0.664, 0.8388, 0.9309], ["O", 0.5292, 0.0506, 0.9655], ["Ga", 0.5084, 0.326, 0.9492], ["Si", 0.4852, 0.7247, 0.6239], ["Si", 0.8151, 0.3676, 0.7061], ["Ga", 0.6889, 0.5671, 0.7365], ["O", 0.0339, 0.7489, 0.8339], ["O", 0.7047, 0.316, 0.6049], ["O", 0.8288, 0.5795, 0.872], ["O", 0.6204, 0.2664, 0.8618], ["O", 0.9126, 0.5931, 0.9287], ["O", 0.359, 0.3761, 0.923], ["Si", 0.4833, 0.1114, 0.6917], ["Si", 0.3226, 0.7964, 0.7184], ["O", 0.7869, 0.8032, 0.8136], ["Si", 0.073, 0.4423, 0.6238], ["O", 0.1619, 0.5604, 0.6471], ["O", 0.6815, 0.3532, 0.968], ["O", 0.7469, 0.7586, 0.6618], ["O", 0.6236, 0.7758, 0.7684], ["Ga", 0.747, 0.7085, 0.8783], ["O", 0.3186, 0.1824, 0.6071], ["O", 0.0001, 0.4806, 0.967], ["O", 0.2631, 0.5571, 0.8922], ["O", 0.6718, 0.7193, 0.717], ["O", 0.8807, 0.8797, 0.867], ["O", 0.6336, 0.4213, 0.9201], ["O", 0.5473, 0.5071, 0.9655], ["O", 0.4917, 0.4874, 0.6028], ["Ga", 0.3127, 0.2929, 0.695], ["O", 0.8428, 0.6719, 0.6044], ["O", 0.8361, 0.9633, 0.9243], ["O", 0.2157, 0.7506, 0.7444], ["O", 0.7406, 0.2408, 0.9248], ["O", 0.4082, 0.282, 0.8286], ["O", 0.2091, 0.6732, 0.7948], ["Ga", 0.9917, 0.8359, 0.6186], ["O", 0.1661, 0.3265, 0.9652], ["Si", 0.7778, 0.234, 0.6219], ["Ga", 0.8505, 0.4076, 0.9434], ["Ga", 0.9586, 0.8895, 0.8338], ["O", 0.7015, 0.9827, 0.7283], ["O", 0.0481, 0.5266, 0.8572], ["Ga", 0.347, 0.386, 0.6265], ["Si", 0.7814, 0.1181, 0.7063], ["O", 0.4468, 0.7413, 0.7263], ["O", 0.4198, 0.9642, 0.7112], ["O", 0.6597, 0.8142, 0.9649], ["O", 0.4802, 0.9981, 0.6035], ["O", 0.4212, 0.2115, 0.7026], ["O", 0.8623, 0.0669, 0.6838], ["Ga", 0.2649, 0.0837, 0.6421], ["Ga", 0.4338, 0.4741, 0.8386], ["N", 0.4089, 0.0528, 0.6578], ["Si", 0.6734, 0.1012, 0.9452], ["Si", 0.1447, 0.604, 0.765], ["O", 0.4895, 0.4633, 0.7484], ["N", 0.5509, 0.5342, 0.8713], ["O", 0.1607, 0.8503, 0.6049], ["O", 0.0581, 0.9428, 0.6529]]}, "definitions": "The barrier for holes is the channel's valence edge less the insulator's, and that for electrons is the insulator's conduction edge less the channel's. By our own rule, the glass's valence edge passes over one filled level for every 20 anions, which in oxides usually puts it 0.2 to 0.7 eV under the highest, and with nitrogen can put it further. Its conduction edge passes over up to as many empty levels that are spread over fewer than ten atoms.", "run_times": ["r²SCAN and HSE06 on the channel's crystal (8 atoms): 8 s on 16 vCPUs (Intel Xeon).", "melt, quench and vibrations of the glass with PET-MAD, 6 runs (123 atoms): 1,172 to 3,433 s each on 4 vCPUs (AMD EPYC, Intel Xeon).", "r²SCAN relaxation of the glass in the DFT code, 6 runs (123 atoms): 211 to 495 s each on 16 vCPUs (AMD EPYC, Intel Xeon).", "levels of the glass in the DFT code, once with HSE06 and twice with dielectric-dependent PBE0, 6 runs (123 atoms): 395 to 811 s each on 16 vCPUs (AMD EPYC, Intel Xeon).", "melt and quench of the insulator on the channel with PET-MAD, 10 runs (292 atoms): 1,325 to 2,921 s each on 16 vCPUs (AMD EPYC).", "r²SCAN relaxation of the stack in the DFT code, 10 runs (388 atoms): 218 to 631 s each on 16 vCPUs (Intel Xeon)."]}